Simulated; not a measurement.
{"material": "amorphous SiO₂/largely crystalline HfO₂ with an oxide layer of 75% Ga and 25% Al", "family": "dipole layers between amorphous silica and largely crystalline hafnia", "design": {"dopant": "Al", "codopant": "Ga", "share": 75}, "added_cations_1e14_per_cm2": {"Al": 1.81, "Ga": 5.44}, "method": "Learned potentials made this structure. NEP89 quenched the two films, and PET-MAD relaxed them, and then, with every mass set to 25 u, melted the middle of the stack at 5000 K, held it at 3200 K for 4.5 ps, cooled it to 1400 K in 9 ps and then to 100 K, and relaxed it. r²SCAN at 500 eV (PAW, Γ point, dipole correction) then relaxed it for up to 12 steps, towards 0.12 eV/Å. Atoms tagged 0 stayed where the potentials put them, and those tagged 2 moved as one body. The undoped stacks' and crystalline oxides' values were calculated beforehand in the DFT code, with the same PAW files. A threshold shift is the vacuum step of a blank, which is the same stack with a layer of HfO₂, less this stack's.", "check_against_measurements": "This method missed its check: for six elements, differences between mean shifts were 0.32 V off, where 0.25 was allowed and predicting no change gives 0.44. That supports a large change's direction, and not its size. The other quantities are unchecked. Measured with Al alone, in other stacks: +40 mV for each 10¹⁴/cm² (Suarez-Segovia et al., IEEE Electron Device Letters), and +0.12 V for 0.56 nm of its oxide (Zheng et al., IEEE Transactions on Electron Devices, 2022). No measured shift was compared for Ga.", "limits": "There is no silicon channel, gate metal or fixed charge, and the layer was put at the interface by hand. The potentials have no explicit long-range electrostatics. PET-MAD's energies favour large dipoles more than r²SCAN's do, so it probably exaggerates differences between layers. The slab's free faces can set its gap. The melt's height is fixed by an assumed volume for each oxide, which the added thickness mostly repeats.", "note": "This is one small glass. Its step scatters from glass to glass by 0.6 to 1.2 V, depending on the layer, so only the mean of many is a prediction. A state's shares are as the DFT code divides it among the atoms, and another division would give other shares.", "zero_of_the_shifts": "The blank only adds HfO₂ to HfO₂, which should shift nothing, yet its vacuum step lies 0.26 ± 0.05 V from that of the stack with no layer, for an unknown cause. So the zero of these shifts is unsure by about that much, and those from the blank were mostly more negative than the measured ones.", "threshold_shift_of_all_cells_V": {"mean": 0.098, "standard_error": 0.073, "cells": 128, "mean_from_the_stack_with_no_layer": 0.363}, "r2SCAN": {"vacuum_step_hafnia_less_silica_eV": -0.555, "slab_gap_eV": 3.553, "highest_filled_state_shares": {"O": 0.95, "Si": 0.0, "Hf": 0.05, "Al": 0.0, "Ga": 0.0}, "lowest_empty_state_shares": {"O": 0.52, "Si": 0.03, "Hf": 0.21, "Al": 0.02, "Ga": 0.21}, "threshold_shift_V": -0.411, "largest_force_left_eV_per_angstrom": 0.11, "dopants": {"Al": {"effective_coordination_number": 3.91, "oxygen_bond_angstrom": 1.766, "share_of_its_oxygens_on_Si": 0.38, "share_of_its_oxygens_on_Hf": 0.75}, "Ga": {"effective_coordination_number": 3.73, "oxygen_bond_angstrom": 1.846, "share_of_its_oxygens_on_Si": 0.47, "share_of_its_oxygens_on_Hf": 0.53}}, "Si_O_Si_bridges": 39, "oxygens_on_one_Si": 18, "O_O_bonds": 0}, "HSE06_on_that_structure": {"vacuum_step_hafnia_less_silica_eV": -0.583, "slab_gap_eV": 4.635}, "structure_from_the_learned_potentials": {"cell_angstrom": [10.5, 10.5, 29.0], "elements": "O Si Si Si O O O Si O O O O O O O Si O O Si Si O O Si O O Si O O Si O Si O Si O Si O O O Si O O O O O Si Si O O O Si O O O O Si O O Si O O O O O Si O Si O Si Si Si O O O O Hf O O O Hf Hf O Hf O Hf Hf O O Hf O O O O Hf O O O O Hf Hf O O O Hf O O Hf O O O O Hf O Hf Hf O O Hf Hf Hf O O O O O O O O O Hf O O Hf Hf Hf Hf O O O O Hf O O O O O Al Ga O O Ga O O O O O O Ga Al O O O Ga Ga Ga", "tags": "00010101100101010011101101110001011110000001000010010101011110101100010112121211111222221212111212222222112122211212121121221211112122121122211111111111111111111111", "positions_angstrom": [[7.743, 0.365, 5.791], [9.655, 6.299, 8.41], [7.18, 1.645, 6.666], [9.141, 6.484, 11.471], [1.966, 5.513, 5.993], [2.67, 3.752, 9.954], [10.245, 7.582, 7.624], [3.3, 8.522, 9.935], [9.672, 0.354, 10.554], [6.762, 8.245, 5.596], [7.498, 1.3, 8.244], [10.192, 2.915, 10.173], [8.402, 5.485, 7.759], [5.3, 1.19, 11.787], [0.429, 5.288, 8.331], [1.511, 0.774, 13.015], [3.124, 0.401, 7.017], [3.268, 7.054, 7.755], [0.349, 9.369, 16.123], [2.43, 4.161, 11.481], [8.98, 4.848, 11.83], [9.973, 4.476, 6.039], [5.333, 5.126, 16.03], [5.56, 9.183, 12.649], [5.882, 6.712, 7.584], [1.73, 6.972, 12.009], [0.154, 6.837, 11.856], [6.902, 10.038, 10.391], [1.796, 0.036, 7.887], [5.55, 1.588, 6.466], [4.544, 6.226, 8.342], [2.277, 8.199, 11.161], [3.195, 3.532, 8.434], [9.098, 6.674, 9.867], [2.37, 7.743, 14.955], [2.947, 0.078, 13.128], [3.97, 8.029, 14.838], [1.057, 1.199, 8.782], [6.973, 10.341, 8.793], [4.412, 6.795, 5.457], [4.245, 4.676, 7.959], [9.366, 8.758, 5.605], [4.045, 2.17, 8.542], [5.703, 4.177, 17.365], [7.913, 9.271, 6.185], [8.308, 4.665, 6.362], [7.144, 5.593, 5.558], [2.264, 9.379, 8.933], [3.439, 3.446, 12.554], [2.872, 6.86, 6.177], [5.365, 10.351, 8.435], [4.337, 7.155, 9.742], [7.734, 9.245, 7.834], [4.247, 9.66, 10.536], [6.051, 6.814, 5.972], [0.949, 4.002, 12.154], [7.751, 3.126, 6.336], [9.976, 3.553, 11.632], [1.418, 1.415, 11.482], [1.014, 4.182, 15.645], [1.393, 1.961, 14.215], [1.903, 3.441, 7.422], [7.857, 10.316, 13.253], [0.908, 4.65, 6.899], [2.659, 5.743, 11.55], [5.531, 10.204, 11.304], [0.64, 10.018, 6.916], [0.274, 8.526, 6.425], [4.538, 0.976, 7.584], [0.351, 1.39, 10.21], [1.712, 7.989, 5.787], [9.206, 2.45, 12.576], [8.976, 2.692, 17.469], [2.318, 5.721, 21.722], [10.128, 2.276, 19.342], [10.292, 2.226, 21.515], [9.021, 7.87, 19.48], [2.319, 9.222, 21.725], [5.564, 2.12, 19.308], [5.673, 5.715, 19.043], [4.61, 2.318, 14.432], [9.522, 5.787, 19.507], [10.299, 0.363, 16.105], [3.785, 9.22, 23.122], [6.449, 0.477, 22.02], [7.564, 2.228, 21.723], [5.037, 5.726, 21.538], [6.449, 7.475, 22.021], [0.229, 10.345, 13.199], [5.08, 0.474, 23.495], [1.902, 7.061, 13.61], [7.895, 3.977, 23.539], [0.063, 9.375, 19.443], [6.18, 3.966, 19.889], [1.174, 3.704, 19.854], [7.562, 9.227, 21.725], [1.712, 9.186, 15.244], [3.785, 2.22, 23.122], [9.042, 2.225, 23.103], [10.334, 7.476, 23.47], [7.894, 0.478, 23.538], [10.29, 5.725, 21.515], [3.784, 5.72, 23.12], [5.036, 9.226, 21.539], [1.248, 7.604, 19.872], [2.815, 3.434, 14.707], [2.637, 7.47, 23.538], [0.936, 0.594, 19.893], [2.637, 3.97, 23.538], [5.08, 7.472, 23.495], [1.205, 0.471, 22.003], [5.439, 6.514, 16.908], [2.281, 7.163, 18.238], [1.205, 3.97, 22.0], [3.21, 2.615, 16.497], [2.636, 0.47, 23.543], [7.84, 4.23, 16.836], [9.042, 5.724, 23.103], [2.473, 3.562, 18.342], [3.662, 2.342, 19.157], [10.335, 3.972, 23.471], [9.777, 8.285, 15.629], [10.332, 0.475, 23.471], [5.08, 3.974, 23.496], [6.284, 7.482, 19.826], [5.038, 2.227, 21.539], [6.366, 0.361, 19.902], [8.972, 0.064, 19.119], [7.435, 9.189, 19.329], [3.788, 8.375, 17.795], [2.32, 2.219, 21.724], [5.285, 8.512, 16.5], [1.204, 7.472, 22.0], [9.041, 9.225, 23.103], [10.397, 2.308, 15.946], [7.564, 5.726, 21.723], [0.502, 5.748, 18.067], [5.923, 1.52, 17.457], [7.895, 7.475, 23.537], [6.449, 3.976, 22.021], [10.29, 9.225, 21.515], [0.903, 2.396, 17.713], [0.851, 8.886, 17.629], [9.071, 3.921, 19.762], [7.713, 5.648, 18.363], [5.054, 2.592, 12.732], [4.762, 1.577, 16.117], [8.054, 7.305, 12.276], [3.953, 5.01, 15.247], [9.227, 0.407, 12.323], [9.072, 5.837, 16.154], [4.873, 10.301, 15.534], [6.409, 3.621, 12.625], [1.833, 6.758, 16.159], [6.688, 4.819, 15.207], [6.836, 7.948, 14.956], [7.31, 8.613, 13.288], [0.351, 5.691, 16.295], [7.153, 8.673, 17.394], [3.447, 5.497, 18.616], [8.762, 3.286, 15.088], [4.265, 9.703, 13.89], [8.207, 7.564, 16.125], [7.868, 3.511, 13.536]]}, "structure_after_r2SCAN": {"cell_angstrom": [10.5, 10.5, 29.0], "elements": "O Si Si Si O O O Si O O O O O O O Si O O Si Si O O Si O O Si O O Si O Si O Si O Si O O O Si O O O O O Si Si O O O Si O O O O Si O O Si O O O O O Si O Si O Si Si Si O O O O Hf O O O Hf Hf O Hf O Hf Hf O O Hf O O O O Hf O O O O Hf Hf O O O Hf O O Hf O O O O Hf O Hf Hf O O Hf Hf Hf O O O O O O O O O Hf O O Hf Hf Hf Hf O O O O Hf O O O O O Al Ga O O Ga O O O O O O Ga Al O O O Ga Ga Ga", "tags": "00010101100101010011101101110001011110000001000010010101011110101100010112121211111222221212111212222222112122211212121121221211112122121122211111111111111111111111", "positions_angstrom": [[7.743, 0.365, 5.791], [9.655, 6.299, 8.41], [7.18, 1.645, 6.666], [9.258, 6.449, 11.512], [1.966, 5.513, 5.993], [2.709, 3.766, 9.962], [10.245, 7.582, 7.624], [3.317, 8.516, 9.926], [9.791, 0.346, 10.638], [6.762, 8.245, 5.596], [7.498, 1.3, 8.244], [10.315, 2.91, 10.242], [8.402, 5.485, 7.759], [5.405, 1.185, 11.69], [0.429, 5.288, 8.331], [1.724, 0.758, 13.022], [3.124, 0.401, 7.017], [3.268, 7.054, 7.755], [0.692, 9.342, 16.153], [2.563, 4.141, 11.512], [9.12, 4.827, 11.906], [9.973, 4.476, 6.039], [5.729, 5.115, 15.936], [5.71, 9.2, 12.653], [5.882, 6.712, 7.584], [1.841, 6.952, 12.039], [0.26, 6.782, 11.96], [6.949, 9.983, 10.367], [1.796, 0.036, 7.887], [5.55, 1.588, 6.466], [4.544, 6.226, 8.342], [2.275, 8.164, 11.113], [3.195, 3.532, 8.434], [9.198, 6.628, 9.906], [2.673, 7.723, 14.96], [3.148, 0.028, 13.097], [4.271, 7.996, 14.842], [1.057, 1.199, 8.782], [6.973, 10.341, 8.793], [4.412, 6.795, 5.457], [4.245, 4.676, 7.959], [9.366, 8.758, 5.605], [4.045, 2.17, 8.542], [6.12, 4.146, 17.248], [7.913, 9.271, 6.185], [8.308, 4.665, 6.362], [7.144, 5.593, 5.558], [2.264, 9.379, 8.933], [3.641, 3.43, 12.528], [2.872, 6.86, 6.177], [5.365, 10.351, 8.435], [4.352, 7.144, 9.734], [7.734, 9.245, 7.834], [4.29, 9.613, 10.559], [6.051, 6.814, 5.972], [1.101, 3.961, 12.219], [7.751, 3.126, 6.336], [10.114, 3.529, 11.711], [1.586, 1.386, 11.481], [1.359, 4.147, 15.642], [1.698, 1.943, 14.224], [1.903, 3.441, 7.422], [8.018, 10.323, 13.306], [0.908, 4.65, 6.899], [2.78, 5.724, 11.595], [5.591, 10.171, 11.289], [0.64, 10.018, 6.916], [0.274, 8.526, 6.425], [4.538, 0.976, 7.584], [0.454, 1.38, 10.26], [1.712, 7.989, 5.787], [9.362, 2.434, 12.653], [9.377, 2.707, 17.511], [2.829, 5.59, 21.731], [10.588, 2.174, 19.373], [10.802, 2.094, 21.525], [9.467, 7.748, 19.523], [2.83, 9.09, 21.734], [5.983, 1.978, 19.333], [6.108, 5.601, 19.029], [4.881, 2.245, 14.378], [9.93, 5.655, 19.556], [10.664, 0.342, 16.194], [4.295, 9.089, 23.132], [6.96, 0.346, 22.03], [8.075, 2.097, 21.732], [5.547, 5.595, 21.548], [6.96, 7.344, 22.03], [0.42, 10.374, 13.269], [5.59, 0.343, 23.504], [2.122, 7.117, 13.613], [8.406, 3.846, 23.548], [0.509, 9.264, 19.465], [6.598, 3.836, 19.85], [1.646, 3.59, 19.88], [8.072, 9.096, 21.735], [2.058, 9.183, 15.274], [4.295, 2.088, 23.132], [9.552, 2.094, 23.112], [10.844, 7.344, 23.479], [8.404, 0.347, 23.547], [10.801, 5.593, 21.525], [4.294, 5.589, 23.13], [5.547, 9.094, 21.549], [1.745, 7.509, 19.879], [3.135, 3.418, 14.7], [3.147, 7.338, 23.548], [1.398, 0.475, 19.894], [3.147, 3.839, 23.548], [5.591, 7.34, 23.505], [1.716, 0.339, 22.013], [5.865, 6.477, 16.838], [2.687, 7.057, 18.22], [1.715, 3.839, 22.01], [3.604, 2.621, 16.482], [3.147, 0.339, 23.553], [8.216, 4.173, 16.814], [9.552, 5.593, 23.112], [2.908, 3.469, 18.349], [4.092, 2.225, 19.136], [10.846, 3.841, 23.481], [10.102, 8.307, 15.599], [10.843, 0.344, 23.48], [5.591, 3.843, 23.506], [6.745, 7.339, 19.836], [5.548, 2.096, 21.549], [6.83, 0.234, 19.9], [9.421, -0.062, 19.13], [7.882, 9.06, 19.336], [4.177, 8.279, 17.8], [2.83, 2.088, 21.734], [5.645, 8.485, 16.491], [1.715, 7.34, 22.01], [9.551, 9.094, 23.112], [10.742, 2.276, 15.959], [8.074, 5.594, 21.733], [0.871, 5.648, 18.079], [6.316, 1.499, 17.435], [8.405, 7.344, 23.547], [6.96, 3.845, 22.031], [10.8, 9.094, 21.525], [1.307, 2.356, 17.708], [1.207, 8.777, 17.624], [9.53, 3.79, 19.874], [8.144, 5.506, 18.399], [5.268, 2.567, 12.672], [5.136, 1.57, 16.101], [8.156, 7.287, 12.27], [4.335, 4.988, 15.175], [9.402, 0.449, 12.423], [9.422, 5.826, 16.133], [5.164, 10.279, 15.558], [6.647, 3.55, 12.58], [2.171, 6.707, 16.147], [7.081, 4.79, 15.08], [7.138, 7.942, 14.944], [7.467, 8.63, 13.258], [0.693, 5.645, 16.312], [7.523, 8.609, 17.396], [3.873, 5.399, 18.572], [9.084, 3.232, 15.102], [4.459, 9.722, 13.948], [8.552, 7.553, 16.071], [8.023, 3.59, 13.641]]}, "run_times": ["melt and quench of 2 cells with the learned potential PET-MAD, 64 runs (164 atoms): 2,758 to 4,999 s each on 4 vCPUs (AMD EPYC, Intel Xeon).", "r²SCAN relaxation, 128 runs (164 atoms): 114 to 558 s each on 16 vCPUs (AMD EPYC, Intel Xeon).", "HSE06 single point, 4 runs (164 atoms): 427 to 525 s each on 16 vCPUs (AMD EPYC)."]}